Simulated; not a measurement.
{"formula": "KNaHfCl6", "space_group": "P-31c", "property": "band gap", "method": {"name": "HSE06, without phonons or spin–orbit coupling, but for the values that name the coupling", "program": "dft"}, "notes": ["The change that spin–orbit coupling makes to the gap is from HSE06 made self-consistent with it.", "Coordinates of k are in the reciprocal axes of the conventional cell."], "structure": {"cell": {"a": 6.873, "c": 12.675}, "sites": [["K", "2b", 0, 0, 0], ["Na", "2c", "1/3", "2/3", 0.25], ["Hf", "2d", "2/3", "1/3", 0.25], ["Cl", "12i", 0.0334, 0.385, 0.6376]], "relaxed_in": "r²SCAN+rVV10", "starting_structure": "a calculated one from the Alexandria database"}, "values": {"band_gap_eV": 5.77, "gap_type": "direct", "valence_top_at": "M", "conduction_bottom_at": "M", "least_direct_gap_eV": 5.77, "band_gap_with_spin_orbit_eV": 5.71, "gap_type_with_spin_orbit": "indirect, but nearly direct", "least_direct_gap_with_spin_orbit_eV": 5.72}, "ground_state": {"method": "r²SCAN+rVV10", "program": "dft", "energy_above_hull_meV_per_atom": 21, "band_gap_eV": 4.81, "band_gap_with_spin_orbit_eV": 4.73, "magnetic_order": "none"}, "notes_on_the_results": {"notes": ["The valence bands are as high at a point near k = (0.37, 0, 0), to within 0.01 eV.", "The conduction bands are as low at Γ, to within 0.01 eV."], "on_the_method": {"known_error": "In our tests on ten ionic halides to which it gave 4 to 6 eV, HSE06 was 1.1 to 2.6 eV narrower than the measured band gap."}}, "run_times": {"this_property": ["HSE06 single point with band energies, 2 runs (18 atoms, 12 k-points): 11 s (bands at 1 k-point) and 20 s (bands at 5 k-points) on 16 vCPUs (AMD EPYC).", "HSE06+SOC single point with band energies (18 atoms, 12 k-points, bands at 1 k-point): 70 s on 32 vCPUs (Intel Xeon).", "Together these used 46 vCPU-minutes."]}}